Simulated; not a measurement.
{"formula": "FrTlNiF6", "space_group": "Imma", "property": "phonon spectrum", "method": {"name": "harmonic phonons by finite displacements in r²SCAN+U", "program": "Our DFT code for the forces and phonopy 4.13 for the interpolation, with our own scripts for the force constants and sums", "known_error": "In our tests of r²SCAN, 11 of 136 crystals with a measured structure had an imaginary mode, and in 7 crystals whose lowest mode was at 20i to 73i cm⁻¹, VASP's lay within 9 cm⁻¹ of it."}, "notes": ["The force constants are from frozen waves at 5 distinct wavevectors, on a superlattice that is at least 15 Å across.", "The LO–TO splitting is from Born charges and ε∞ found by perturbation theory in our DFT code with PBEsol+U, on the crystal as relaxed in PBEsol+U, with a U of 6.2 eV on Ni, so the longitudinal modes and the highest frequency are less sure than the rest.", "The optical frequencies at Γ are without the shift of the longitudinal modes.", "The zone's boundary is listed only where a wave doubles the cell.", "The dispersion's lines are in the reciprocal axes of the conventional cell, and run from Γ up to the wave that doubles the primitive cell. A point with * is interpolated, which is least sure for the lowest branches, and can make a real mode imaginary. At ζ = 0 the longitudinal modes have their shift for that direction.", "A negative frequency is an imaginary one.", "Wavevectors q are in the reciprocal axes of the conventional cell.", "The vibrations are calculated without spin–orbit coupling, which can shift them with such heavy atoms.", "The remaining notes are on the crystal's structure and ground state.", "Nearly all the compounds of Fr from which the hull is built are copies of like elements' compounds, so a missing competing phase is likelier than usual.", "In our tests on five chlorides and bromides, the gap in r²SCAN with a U was up to 1.5 eV too narrow. We have tested no fluoride, whose gap may be several eV too narrow.", "r²SCAN+U can choose the wrong magnetic order, or give one to a crystal that really has none."], "caution": "Some of these results are doubtful; see the notes after them.", "values": {"has_imaginary_modes": true, "most_imaginary_frequency_cm-1": -25, "most_imaginary_at": "q = (0, 0, 1)", "highest_frequency_cm-1": 554, "optical_frequencies_at_gamma_cm-1": [25, 32, 38, 38, 39, 41, 60, 67, 77, 78, 82, 85, 86, 87, 103, 104, 126, 133, 141, 144, 162, 166, 171, 173, 184, 188, 199, 205, 231, 239, 247, 256, 270, 284, 296, 304, 313, 321, 325, 345, 346, 370, 382, 435, 443, 456, 467, 486, 497, 518, 536], "highest_longitudinal_frequency_at_gamma_cm-1": 544, "frequencies_at_zone_boundary_cm-1": {"q = (0, 0, 1)": [-25, 15, 26, 31, 36, 37, 40, 44, 45, 49, 60, 66, 66, 71, 93, 98, 98, 105, 120, 129, 144, 144, 144, 153, 155, 158, 166, 193, 208, 218, 229, 232, 254, 254, 265, 278, 278, 280, 286, 291, 307, 344, 364, 371, 380, 382, 419, 432, 445, 493, 496, 503, 517, 548], "q = (1/2, 1/2, 0)": [-16, -16, 28, 28, 35, 35, 37, 37, 57, 57, 72, 72, 77, 77, 90, 90, 103, 103, 108, 108, 141, 141, 154, 154, 175, 175, 185, 185, 215, 215, 234, 234, 242, 242, 249, 249, 279, 279, 303, 303, 328, 328, 359, 359, 379, 379, 432, 432, 464, 464, 492, 492, 548, 548], "q = (1/2, 0, 1/2)": [21, 26, 28, 29, 31, 32, 41, 45, 47, 54, 56, 71, 79, 79, 79, 97, 99, 104, 105, 126, 142, 144, 150, 156, 159, 162, 184, 192, 218, 220, 227, 239, 239, 242, 245, 272, 275, 283, 300, 304, 315, 329, 337, 371, 381, 402, 425, 430, 461, 466, 484, 495, 544, 554], "q = (0, 1/2, 1/2)": [24, 25, 28, 29, 37, 39, 41, 46, 55, 57, 59, 68, 69, 71, 84, 86, 90, 108, 122, 129, 139, 145, 149, 158, 160, 164, 166, 190, 202, 209, 216, 246, 246, 255, 259, 260, 282, 284, 284, 318, 321, 350, 359, 365, 368, 376, 437, 439, 462, 462, 498, 505, 518, 542]}, "dispersion_cm-1": {"(ζ, 0, 0)": {"ζ = 0": [0, 0, 0, 25, 32, 38, 39, 41, 54, 60, 67, 77, 78, 82, 85, 86, 87, 103, 104, 133, 138, 141, 144, 162, 166, 171, 173, 184, 196, 199, 205, 231, 239, 247, 256, 270, 284, 296, 304, 321, 325, 326, 345, 346, 370, 382, 435, 443, 467, 484, 486, 497, 536, 544], "ζ = 1/2*": [20, 29, 31, 32, 33, 35, 42, 49, 50, 54, 58, 64, 69, 71, 84, 90, 98, 101, 113, 127, 138, 149, 150, 152, 165, 166, 181, 192, 214, 224, 224, 229, 236, 249, 253, 270, 276, 285, 298, 302, 315, 332, 337, 363, 382, 397, 432, 432, 456, 464, 489, 496, 546, 553], "ζ = 1": [-25, 15, 26, 31, 36, 37, 40, 44, 45, 49, 60, 66, 66, 71, 93, 98, 98, 105, 120, 129, 144, 144, 144, 153, 155, 158, 166, 193, 208, 218, 229, 232, 254, 254, 265, 278, 278, 280, 286, 291, 307, 344, 364, 371, 380, 382, 419, 432, 445, 493, 496, 503, 517, 548]}, "(0, ζ, 0)": {"ζ = 0": [0, 0, 0, 32, 32, 38, 38, 39, 41, 60, 67, 77, 78, 82, 85, 87, 103, 104, 114, 126, 133, 144, 146, 162, 166, 171, 173, 184, 188, 199, 207, 231, 239, 247, 256, 270, 284, 296, 313, 321, 325, 330, 345, 346, 370, 410, 435, 456, 467, 471, 486, 497, 518, 536], "ζ = 1/2*": [19, 23, 29, 30, 36, 40, 42, 48, 54, 58, 58, 61, 72, 76, 84, 88, 95, 105, 120, 121, 141, 141, 154, 154, 162, 164, 171, 189, 203, 211, 224, 238, 243, 249, 250, 260, 282, 284, 300, 310, 327, 348, 358, 359, 375, 380, 425, 450, 451, 478, 493, 503, 518, 542], "ζ = 1": [-25, 15, 26, 31, 36, 37, 40, 44, 45, 49, 60, 66, 66, 71, 93, 98, 98, 105, 120, 129, 144, 144, 144, 153, 155, 158, 166, 193, 208, 218, 229, 232, 254, 254, 265, 278, 278, 280, 286, 291, 307, 344, 364, 371, 380, 382, 419, 432, 445, 493, 496, 503, 517, 548]}, "(0, 0, ζ)": {"ζ = 0": [0, 0, 0, 25, 32, 38, 38, 39, 46, 60, 67, 77, 78, 83, 85, 86, 87, 103, 126, 126, 133, 141, 144, 162, 166, 173, 173, 184, 188, 199, 205, 231, 239, 256, 256, 277, 286, 296, 304, 313, 321, 325, 345, 362, 370, 382, 443, 456, 467, 481, 486, 497, 518, 536], "ζ = 1/2*": [14, 25, 25, 30, 34, 36, 38, 42, 47, 52, 58, 62, 70, 84, 88, 94, 99, 103, 118, 125, 141, 146, 150, 153, 155, 160, 169, 191, 203, 205, 228, 241, 241, 243, 253, 277, 282, 291, 301, 305, 309, 334, 362, 364, 370, 382, 431, 444, 458, 486, 495, 498, 517, 542], "ζ = 1": [-25, 15, 26, 31, 36, 37, 40, 44, 45, 49, 60, 66, 66, 71, 93, 98, 98, 105, 120, 129, 144, 144, 144, 153, 155, 158, 166, 193, 208, 218, 229, 232, 254, 254, 265, 278, 278, 280, 286, 291, 307, 344, 364, 371, 380, 382, 419, 432, 445, 493, 496, 503, 517, 548]}}, "density_of_states": {"bin_width_cm-1": 40, "percent_of_modes": [12, 13, 10, 9, 8, 7, 8, 7, 5, 5, 3, 5, 4, 3], "percent_imaginary": 0.2}, "mean_frequency_cm-1": null, "zero_point_energy_meV_per_atom": null, "vibrational_entropy_J_per_K_mol_atoms": null, "isochoric_heat_capacity_J_per_K_mol_atoms": null}, "structure": {"cell": {"a": 7.567, "b": 7.941, "c": 10.666}, "sites": [["Fr", "4e", 0, 0.25, 0.5922], ["Tl", "4a", 0, 0, 0], ["Ni", "4c", 0.25, 0.25, 0.25], ["F", "4e", 0, 0.25, 0.2959], ["F", "4e", 0, 0.25, 0.9056], ["F", "16j", 0.2164, 0.0685, 0.1197]], "relaxed_in": "r²SCAN+U (U = 2.4 eV on Ni)", "starting_structure": "a guess, made by putting other elements into another crystal's structure, with its cell estimated from like compounds, by learned potentials and a fit to DFT's volumes"}, "ground_state": {"method": "r²SCAN+U", "program": "our DFT code", "energy_above_hull_meV_per_atom": 0, "magnetic_order": "antiferromagnetic"}, "notes_on_the_results": {"notes": ["There are imaginary modes at 2 of the 5 wavevectors that were calculated. The lowest calculated mode is 25i cm⁻¹ at the zone-boundary point q = (0, 0, 1). It has 64% of its kinetic energy on F and 33% on Tl. F moves furthest. So the crystal would distort at 0 K, unless zero-point motion prevents it. Heat can make such a structure stable, which harmonic phonons can't show.", "The sums over the modes don't count as values, since they need every mode to be real. With every imaginary mode, which is 0.2% of all, taken as a real one of the same size, the sums over the zone give a mean frequency of 215 cm⁻¹, a zero-point energy of 39.9 meV per atom, and at 298 K an entropy of 34.2 and a heat capacity of 22.1 J/(K·mol of atoms). The lowest gap in the spectrum runs from 410 to 419 cm⁻¹.", "The forces are those of its calculated antiferromagnetic order at 0 K."]}, "run_times": {"this_property": ["Our DFT code, r²SCAN+U single point, 77 runs (spin-polarised): from 27 s (18 atoms, 4×4×4 k-mesh) to 7.0 min (36 atoms, 32 k-points) on 16 vCPUs, summing to 4.6 h.", "Our DFT code, PBEsol+U single point (18 atoms, 3×3×3 k-mesh, spin-polarised): 70 s on 4 vCPUs (Intel Xeon).", "Our DFT code, PBEsol+U single point (18 atoms, 5×5×5 k-mesh, spin-polarised): 37 s on 16 vCPUs (Intel Xeon).", "Our DFT code, PBEsol+U relaxation (18 atoms, 3×3×3 k-mesh, spin-polarised, 6 steps): 47 s on 16 vCPUs (Intel Xeon).", "Our DFT code, PBEsol+U single point with band energies, 2 runs (18 atoms, 5×5×5 k-mesh, spin-polarised): 15 s (bands at 13 k-points) and 57 s (bands at 77 k-points) on 16 vCPUs.", "Our DFT code, PBEsol+U DFPT permittivity and Born charges with their ground state (18 atoms, 48 k-points, 4×4×4 k-mesh for the field's response in a reduced basis, spin-polarised): 6.1 min on 16 vCPUs (Intel Xeon).", "phonopy, phonon spectrum and thermal properties from given force constants (18 atoms): 6 s on 4 vCPUs (AMD EPYC).", "phonopy, phonon density of states from given force constants (18 atoms): 3 s on 4 vCPUs (AMD EPYC).", "phonopy, phonon dispersion from given force constants (18 atoms): 2 s on 4 vCPUs (AMD EPYC).", "Together these used 76 vCPU-hours."]}}